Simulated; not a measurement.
{"formula": "C12H16OSe2", "space_group": "P-1", "property": "effective masses", "method": {"name": "r²SCAN+rVV10 without spin–orbit coupling or phonons, as the bare bands' conductivity masses, averaged over each edge's carriers at 300 K", "program": "The DFT code and BoltzTraP2 26.3.1"}, "notes": ["A carrier's mass is the harmonic mean over directions.", "The distance to the next band is the least at one k-point, among the states within 0.1 eV of the edge.", "A density-of-states mass gives the effective density of states at 300 K, and can lie under the conductivity mass where a band isn't parabolic.", "Coordinates of k are in the reciprocal axes of the conventional cell.", "The remaining notes are on the crystal's structure and ground state.", "In a crystal of molecules, the gap in r²SCAN+rVV10 was typically 35 to 45% narrower than by G₀W₀ in our tests."], "caution": "Some of these results are doubtful; see the notes after them.", "values": {"electron_mass_mₑ": 2.3, "electron_masses_by_direction_mₑ": {"at 2° from b": 0.86, "at 23° from the normal to the bc plane": 11, "at 22° from [10−1]": 17}, "electron_density_of_states_mass_mₑ": 5.1, "effective_density_of_conduction_states_at_300_K_per_cm3": 2.9e+20, "conduction_bottom_at": "near k = (0.25, −0.54, 0.35)", "distance_to_the_next_conduction_band_eV": 0.01, "hole_mass_mₑ": 5.3, "hole_masses_by_direction_mₑ": {"at 8° from b": 2.4, "at 16° from the normal to the ab plane": 9.1, "at 14° from a": 22}, "hole_density_of_states_mass_mₑ": 4.5, "effective_density_of_valence_states_at_300_K_per_cm3": 2.4e+20, "valence_top_at": "zone-boundary point k = (0, 0.5, 0)", "distance_to_the_next_valence_band_eV": 0.16}, "structure": {"cell": {"a": 7.84, "b": 7.897, "c": 9.859, "alpha": 107.34, "beta": 92.03, "gamma": 90.66}, "sites": [["C", "2i", 0.0134, 0.4446, 0.3139], ["C", "2i", 0.0144, 0.1443, 0.8935], ["C", "2i", 0.0888, 0.8982, 0.6121], ["C", "2i", 0.1564, 0.1823, 0.8101], ["C", "2i", 0.1867, 0.3684, 0.3251], ["C", "2i", 0.1899, 0.0664, 0.6749], ["C", "2i", 0.2577, 0.3358, 0.8651], ["C", "2i", 0.3212, 0.11, 0.5985], ["C", "2i", 0.3561, 0.9477, 0.1112], ["C", "2i", 0.366, 0.1362, 0.2077], ["C", "2i", 0.3882, 0.3777, 0.7878], ["C", "2i", 0.4193, 0.2649, 0.6532], ["H", "2i", 0.0001, 0.5646, 0.4024], ["H", "2i", -0.0014, 0.479, 0.2149], ["H", "2i", 0.0002, 0.0033, 0.8811], ["H", "2i", 0.0443, 0.0876, 0.3594], ["H", "2i", 0.0301, 0.2186, 1.0055], ["H", "2i", 0.0982, 0.852, 0.4969], ["H", "2i", 0.2079, 0.3396, 0.4268], ["H", "2i", 0.2324, 0.4254, 0.9694], ["H", "2i", 0.2839, 0.4687, 0.3216], ["H", "2i", 0.3085, 0.9402, 0.004], ["H", "2i", 0.3439, 0.0208, 0.4935], ["H", "2i", 0.4096, 0.1397, 0.3156], ["H", "2i", 0.4596, 0.2134, 0.1683], ["H", "2i", 0.4648, 0.4979, 0.833], ["H", "2i", 0.482, 0.889, 0.1048], ["H", "2i", 0.481, 0.7029, 0.4094], ["O", "2i", 0.203, 0.2124, 0.2102], ["Se", "2i", 0.1853, 0.7154, 0.6926], ["Se", "2i", 0.2076, 0.7897, 0.1785]], "relaxed_in": "r²SCAN+rVV10", "starting_structure": "a measured one from the Crystallography Open Database"}, "ground_state": {"method": "r²SCAN+rVV10", "program": "dft", "energy_above_hull_meV_per_atom": 160, "magnetic_order": "none"}, "notes_on_the_results": {"on_the_method": {"known_error": "We have no test on crystals of molecules or on bands as narrow as its holes', whose masses depend strongly on the functional, and whose real carriers often hop as small polarons."}}, "run_times": {"this_property": ["r²SCAN+rVV10 single point with band energies, 6 runs (62 atoms, 18 k-points): from 11 s (bands at 50 k-points) to 99 s (bands at 280 k-points) on 16 vCPUs, summing to 5.0 min.", "BoltzTraP2, band interpolation and Boltzmann transport (62 atoms, 8 bands, 558 irreducible k-points): 5 s on 4 vCPUs (Intel Xeon).", "Together these used 81 vCPU-minutes."]}}